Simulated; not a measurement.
{"formula": "Cu11V6O26", "space_group": "P-1", "property": "surface energy and band edges", "of": {"face": "(1 0 0)", "termination": "O, with half a plane of Cu at 0.69 Å, O at 0.88 Å, V at 1.28 Å and 2 O at 1.55 Å beneath it as cut"}, "method": {"name": "r²SCAN on a slab", "program": "dft"}, "notes": ["The cut isn't flat, but goes round some atoms.", "The cut breaks 14.0 Cu–O (1.95 to 2.41 Å) bonds per nm², besides 6.2 Cu–O (2.56 to 2.64 Å) contacts, for the two new faces together.", "The slab is bare and stoichiometric. A learned potential (PET-OMat) chose its cut and starting positions, from which r²SCAN relaxed it, with its middle held.", "The remaining notes are on the crystal's structure and ground state.", "r²SCAN can choose the wrong magnetic order, or give one to a crystal that really has none."], "caution": "Some of these results are doubtful; see the notes after them.", "structure": {"cell": {"a": 8.046, "b": 8.13, "c": 8.207, "alpha": 106.15, "beta": 107.29, "gamma": 90.99}, "sites": [["Cu", "1a", 0, 0, 0], ["Cu", "2i", 0.1327, 0.7889, 0.257], ["Cu", "2i", 0.1365, 0.3759, 0.1444], ["Cu", "2i", 0.2792, 0.5796, 0.5095], ["Cu", "2i", 0.2796, 0.1625, 0.8571], ["Cu", "2i", 0.4962, 0.295, 0.6623], ["V", "2i", 0.0776, 0.191, 0.4386], ["V", "2i", 0.267, 0.5884, 0.9361], ["V", "2i", 0.4327, 0.0946, 0.2455], ["O", "2i", 0.0251, 1.0041, 0.2495], ["O", "2i", 0.0901, 0.7869, 0.4778], ["O", "2i", 0.1109, 0.3687, 0.3704], ["O", "2i", 0.114, 0.7273, 0.9934], ["O", "2i", 0.1808, 0.38, 0.9272], ["O", "2i", 0.2405, 0.1223, 0.073], ["O", "2i", 0.2604, 0.1853, 0.6113], ["O", "2i", 0.2686, 0.5963, 0.2789], ["O", "2i", 0.2838, 0.5728, 0.7359], ["O", "2i", 0.3755, 0.946, 0.3248], ["O", "2i", 0.3925, 0.9595, 0.8196], ["O", "2i", 0.4681, 0.6657, 0.0885], ["O", "2i", 0.49, 0.29, 0.4232]], "relaxed_in": "r²SCAN", "starting_structure": "a measured one from the Crystallography Open Database", "slab": {"atoms": 258, "thickness_A": 22.9, "surface_cell": {"a": 9.81, "b": 13.06, "gamma": 89.4}}}, "values": {"surface_energy_J_per_m2": null, "ionisation_energy_eV": null, "electron_affinity_eV": null}, "ground_state": {"method": "r²SCAN", "program": "dft", "energy_above_hull_meV_per_atom": 10, "magnetic_order": "antiferromagnetic"}, "notes_on_the_results": {"notes": ["The slab, or the cell that it's set against, may not have kept the crystal's state of spins and orbitals. So its figures are unreliable, and none is given as a value.", "The remaining notes are on the crystal's structure and ground state.", "In rougher runs, whose k-points may differ, another magnetic order has nearly the lowest one's energy, and a gap in r²SCAN that is about 0.3 eV narrower.", "Without a U, the gap in r²SCAN of a compound with moments on an open d shell can be several times too narrow."], "on_the_method": {"known_error": "None applies, since it gives no value."}}, "run_times": {"this_property": ["The learned potential PET-OMat, first guess at the structure, which DFT may not use (86 atoms): 21 s on 4 vCPUs (AMD EPYC).", "The learned potential PET-OMat, screening and relaxations of candidate slabs, 6 runs: from 8 s (at most 96 atoms) to 15 min (at most 194 atoms, 7 faces) on 16 vCPUs (Intel Xeon), summing to 31 min.", "r²SCAN relaxation in a fixed cell, 2 runs (172 atoms, spin-polarised, cell with vacuum): 5.7 min (2 k-points, 7 steps) and 21 min (4 k-points, 8 steps) on 16 vCPUs (AMD EPYC).", "r²SCAN relaxation in a fixed cell, 2 runs (258 atoms, 6 k-points, spin-polarised, cell with vacuum, 7 steps): 10 to 18 min each on 32 vCPUs (AMD EPYC).", "r²SCAN single point, 4 runs (spin-polarised): from 76 s (86 atoms, 24 k-points) to 5.2 min (172 atoms, 6 k-points, cell with vacuum) on 16 vCPUs (AMD EPYC), summing to 9.5 min.", "r²SCAN single point, 5 runs (spin-polarised, cell with vacuum): from 6.8 min (258 atoms, 6 k-points) to 17 min (258 atoms, 9 k-points) on 32 vCPUs (AMD EPYC), summing to 52 min.", "r²SCAN single point with band energies, 2 runs (258 atoms, bands at 14 k-points, spin-polarised, cell with vacuum): 13 min (6 k-points) and 25 min (9 k-points) on 32 vCPUs (AMD EPYC).", "r²SCAN single point with band energies, 2 runs (86 atoms, bands at 1 k-point, spin-polarised): 20 s (4 k-points) and 35 s (12 k-points) on 16 vCPUs (AMD EPYC).", "r²SCAN single point, out of memory, 2 runs (258 atoms, 28 k-points, spin-polarised, cell with vacuum): 21 to 24 s each on 16 vCPUs (AMD EPYC).", "HSE06 single point with band energies (86 atoms, 4 k-points, bands at 3 k-points, spin-polarised): 2.3 min on 32 vCPUs (AMD EPYC).", "Together these used 83 vCPU-hours.", "These runs were for 4 cuts of its faces together."]}}